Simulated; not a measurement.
{"formula": "Ca3MgIn", "space_group": "Cmcm", "property": "orbital make-up of the electronic states", "method": {"name": "r²SCAN, with Löwdin's projections of the states", "program": "our DFT code", "known_error": "In our tests on 61 crystals, our DFT code and VASP agreed within 0.05 eV on a centre and 1 point on a share nine times in ten, but another choice of orbitals often changes a share by 10 to 60% of itself, and typically moves a centre by 0.1 eV, or by 0.3 for an early metal's d and 0.7 for a metal's p."}, "notes": ["Our DFT code projects the states on free atoms' orbitals, made orthogonal by Löwdin's method, and our own script averages over energy, so counts and shares are approximate.", "A shell's centre is the mean energy of the middle 80% of its filled states, over all its element's atoms, and its marks are the means around their 10% and 90% points. Its count includes its share of the bonds, so a formally empty shell has one too.", "Energies are from the Fermi level, and states are counted down to −17 eV. A shell may have gaps between its marks, so its centre is a mean and needn't be a level. Weight in a distant band can pull a mark far out, and the centre too.", "Densities of states are of both spins, and are converged to about 5%, except beside narrow peaks and in dips. Those at the Fermi level are averaged over about 0.1 eV, so beside a steep edge they take in its tail.", "The rest of the states lies in shells that aren't named, such as most elements' outer s, or in no orbital, as between the atoms. Most metals' empty p shells aren't projected on, so their neighbours' counts and shares take in part of that weight.", "The empty d shell of Ca is projected on for the shares, and not for the counts.", "The d shell of Ca is wide enough to take in part of the neighbours' states, so its weight at the Fermi level can be too high.", "These states are calculated without spin–orbit coupling, which would split In 5p."], "values": {"filled_shells": {"In 5s": {"electrons_per_atom": 1.7, "centre_eV": -5.2, "lower_mark_eV": -6.0, "upper_mark_eV": -2.5}, "In 5p": {"electrons_per_atom": 3.7, "centre_eV": -1.29, "lower_mark_eV": -3.1, "upper_mark_eV": -0.3}}, "states_at_the_fermi_level_per_eV_per_atom": 0.58, "mean_states_per_eV_per_atom_in_ranges_from_the_fermi_level": {"−1.5 to 0 eV": 0.67, "−0.3 to 0 eV": 0.66, "0 to 0.3 eV": 0.43, "0 to 1.5 eV": 0.71}, "shares_at_the_fermi_level_percent": {"Ca 3d": 52, "In 5p": 22, "the rest": 25}, "states_at_the_fermi_level_per_eV_per_atom_of_its_element": {"Ca 3d": 0.51, "In 5s": 0.014, "In 5p": 0.64}}, "structure": {"cell": {"a": 5.508, "b": 20.999, "c": 5.508}, "sites": [["Ca", "4c", 0, 0.0682, 0.25], ["Ca", "4c", 0, 0.2499, 0.25], ["Ca", "4c", 0, 0.4324, 0.25], ["Mg", "4c", 0, 0.6576, 0.25], ["In", "4c", 0, 0.8418, 0.25]], "relaxed_in": "r²SCAN", "starting_structure": "a calculated one from the Alexandria database"}, "ground_state": {"method": "r²SCAN", "program": "our DFT code", "energy_above_hull_meV_per_atom": 47, "magnetic_order": "none"}, "notes_on_the_results": {"notes": ["Within 1.5 eV of the Fermi level the density of states, per eV and atom and averaged over about 0.1 eV, is highest (1.07) at +1.15 eV. Within 1.5 eV of the Fermi level it is lowest (0.39) at +0.30 eV."]}, "run_times": {"this_property": ["Our DFT code, r²SCAN single point with density of states, 2 runs (10 atoms, 7×7×7 k-mesh, 2,028-point k-mesh for the density of states): 43 to 44 s each on 16 vCPUs (AMD EPYC).", "Of these, the runs added for the analysis of the shells (methods run: r²SCAN) used 12 vCPU-minutes.", "Of these, the runs added for the analysis of the Fermi level (methods run: r²SCAN) used 11 vCPU-minutes.", "A calculation may also rest on runs that weren't added for it."]}}